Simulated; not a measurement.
{"material": "Hf0.5Zr0.5O2 with La on 3.12% of the cation sites and Ta on 3.12% of the cation sites, stress-free", "series": ["Hf0.5Zr0.5O2 with 1 X on cation sites and 1 Ta on cation sites, in a cell of 32 formula units, stress-free: the element X changes", "Hf0.5Zr0.5O2 with 1 La on cation sites and 1 X on cation sites, in a cell of 32 formula units, stress-free: the element X changes", "Fluorite oxides with 1 La on cation sites and 1 Ta on cation sites, in a cell of 32 formula units, stress-free: the host changes", "Hf0.5Zr0.5O2 with n La on cation sites and n Ta on cation sites, in a cell of 32 formula units, stress-free: the number n changes"], "method": "Plane-wave PAW DFT in our DFT code, with static nuclei, in a neutral periodic cell of 32 formula units, Hf15Zr15LaTaO64. Structures were searched with the learned potential PET-MAD, which also proposed the steps, and relaxed on r²SCAN+rVV10's forces at the k-point (¼, ¼, ¼). Values in r²SCAN, PBEsol and LDA are each relaxed again in that functional, on its own lattice, and HSE06's are single points on the r²SCAN+rVV10 structures. Energies, gaps and charges are taken on four k-points that include Γ, after a search for lower electronic states, which also tries spin in the main method, and in the others if the gap is narrow. A gap is between the last filled and the first empty level there, a defect's included. The smooth cutoff is centred at 570 eV, or 510 eV in HSE06. The cell's edges are free and its angles held, but for the monoclinic phase's own. The polar phase's long axis is a, its polar and spacer layers alternate along b, and its polar axis is c. Space groups are those of the pure oxides. Each phase was tested for a plateau by relaxing its atoms further, towards 0.001 eV/Å, and then its cell if they moved, and any fall of over 0.5 meV per formula unit was kept. The cations are in one fixed quasi-random arrangement. Coordinations are Hoppe's effective ones, with their weighted bond lengths. The search for the tetragonal phase leans against forms in which Hf and Zr lose their eighth bond, and of two searches for a sevenfold phase, one that keeps it whole is preferred to one that half collapses. Two cells' levels are lined up by the mean electrostatic potential at their O atoms. There is no vibrational, surface or interface energy.", "known_errors": ["The checks against measurements give mean differences, for r²SCAN+rVV10 unless another method is named. Our marks were set beforehand. A value's is in brackets, and changes between compositions or stresses have to be within 50% of their size, with 80% going the right way.", "The polar phase's lattice constants, against measured ones of HfO2 with Ce, Y or Zr and of ZrO2: 0.6% off on 16 values (mark 1%). This met our marks.", "The HSE06 gap, against a film of Hf0.5Zr0.5O2: 6% too high on 1 value (mark 10%). This met our marks.", "The tetragonal phase's energy over the monoclinic's at 0 K, against the heats of that change in hot HfO2 and ZrO2: 28% too high on 2 values (mark 30%); the change is 98% off. This missed our marks.", "Whether the dopants with which one lab found a high remanent polarisation (Y, La, Sr, Ba, Nd, Sm and Er) favour polar over monoclinic HfO2, at 6.25%, more than those with a low one (Al, Ga, In, Mg, Co and Ni): 42 of 42 pairs go the right way. This met our marks. The order within either group wasn't tested.", "Which way HfO2's phases move with more Y, Sr, Ba, Mg or Ce, against experiment: 5 of 6 go the right way. This met our marks. The wrong one is Mg's.", "Other dopants weren't checked, nor the effects of vacancies or strain.", "VASP's r²SCAN+rVV10 differs by 6% on 23 energies (of 36 meV per formula unit on average).", "In undoped crystals, on 33 energies (of 47 meV per formula unit on average), the differences from the RPA are 6% for r²SCAN+rVV10, 33% for r²SCAN, 13% for PBEsol, 35% for LDA and 50% for HSE06.", "A doped cell's stress-free phases are searched twice, the second time harder. So a lower form may remain.", "Another quasi-random arrangement of the dopants changed 84 energies between phases by 24% on average, and 28 meV per formula unit at most."], "doubts": ["Some of these results are doubtful; see the notes after them."], "energy_over_the_polar_phase_meV_per_formula_unit": {"monoclinic (P2₁/c)": {"r²SCAN+rVV10": -29.8, "r²SCAN": -45.5, "PBEsol": -46.9, "LDA": -35.0, "HSE06": -54.2, "methods_agree_on_the_sign": "yes"}, "antipolar orthorhombic (Pbca)": {"r²SCAN+rVV10": -17.4, "r²SCAN": -13.0, "PBEsol": -14.2, "LDA": -16.7, "HSE06": -9.9, "methods_agree_on_the_sign": "yes"}, "tetragonal (P4₂/nmc)": {"r²SCAN+rVV10": 46.8, "r²SCAN": 45.4, "PBEsol": 43.7, "LDA": 33.8, "HSE06": 47.4, "methods_agree_on_the_sign": "yes"}, "non-polar orthorhombic (Pbcn)": {"r²SCAN+rVV10": 72.4, "r²SCAN": 32.8, "PBEsol": 71.3, "HSE06": 10.0, "methods_agree_on_the_sign": "yes among these, but there is no value in LDA"}}, "lowest_of_these": {"r²SCAN+rVV10": "monoclinic", "r²SCAN": "monoclinic", "PBEsol": "monoclinic", "LDA": "monoclinic", "HSE06": "monoclinic"}, "r²SCAN+rVV10_over_the_polar_phase_in_two_other_quasi_random_arrangements_searched_once_meV_per_formula_unit": [{"monoclinic": -30.6, "antipolar": -17.0, "tetragonal": 38.8, "Pbcn": 68.8}, {"monoclinic": -30.3, "antipolar": -15.6, "tetragonal": 46.2, "Pbcn": 70.8}], "changes": {"from": "Hf0.5Zr0.5O2, stress-free", "the monoclinic (P2₁/c) phase's energy over the polar phase's, in meV per formula unit": {"r²SCAN+rVV10": 9.1, "r²SCAN": 10.2, "PBEsol": 9.5, "LDA": 9.2, "HSE06": 11.4, "methods_agree_on_the_sign": "yes"}, "the antipolar orthorhombic (Pbca) phase's energy over the polar phase's, in meV per formula unit": {"r²SCAN+rVV10": -0.6, "r²SCAN": 0.0, "PBEsol": -0.2, "LDA": -0.8, "HSE06": 0.6, "methods_agree_on_the_sign": "too close to tell"}, "the tetragonal (P4₂/nmc) phase's energy over the polar phase's, in meV per formula unit": {"r²SCAN+rVV10": -7.1, "r²SCAN": -11.0, "PBEsol": -6.8, "LDA": -5.4, "HSE06": -6.8, "methods_agree_on_the_sign": "yes"}, "the non-polar orthorhombic (Pbcn) phase's energy over the polar phase's, in meV per formula unit": {"r²SCAN+rVV10": -15.9, "r²SCAN": -13.7, "PBEsol": -14.2, "HSE06": -9.5, "methods_agree_on_the_sign": "yes among these, but there is no value in LDA"}, "the polar phase's gap, in eV": {"r²SCAN+rVV10": -0.41, "r²SCAN": -0.39, "PBEsol": -0.35, "LDA": -0.39, "HSE06": -0.41, "methods_agree_on_the_sign": "yes"}, "the polar phase's last filled and first empty levels, in eV": {"HSE06": [0.04, -0.38]}}, "phases": {"polar orthorhombic (Pca2₁)": {"search": "PET-MAD relaxed 51 starts, of which 51 kept this phase, and r²SCAN+rVV10 refined 2.", "r²SCAN+rVV10": {"a_b_c_A": [5.263, 5.058, 5.08], "volume_per_cation_site_A3": 33.81, "by_element": {"La": {"coordination": 6.8, "bond_A": 2.364, "bader_charge_e": 2.15}, "Hf": {"coordination": 6.7, "bond_A": 2.134, "bader_charge_e": 2.73}, "Zr": {"coordination": 6.7, "bond_A": 2.145, "bader_charge_e": 2.69}, "Ta": {"coordination": 6.5, "bond_A": 2.047, "bader_charge_e": 3.04}, "O": {"coordination": 3.4, "bond_A": 2.137, "bader_charge_e": -1.35}}, "mean_anion_shifts_from_fluorite_A": {"tetragonal_along_a": 0.355, "polar_along_c": 0.284, "antipolar_along_c": 0.281}, "rms_shift_from_the_pure_phase_A": 0.08}, "r²SCAN": {"a_b_c_A": [5.282, 5.069, 5.096]}, "PBEsol": {"a_b_c_A": [5.255, 5.052, 5.073]}, "LDA": {"a_b_c_A": [5.208, 5.015, 5.031]}, "gap_eV": {"r²SCAN+rVV10": 4.17, "r²SCAN": 4.19, "PBEsol": 3.68, "LDA": 3.66, "HSE06": 5.31}}, "monoclinic (P2₁/c)": {"search": "PET-MAD relaxed 51 starts, of which 51 kept this phase, and r²SCAN+rVV10 refined 2.", "r²SCAN+rVV10": {"a_b_c_A": [5.273, 5.124, 5.224], "angles_deg": [90.0, 90.0, 98.9], "volume_per_cation_site_A3": 34.85, "by_element": {"La": {"coordination": 6.7, "bond_A": 2.35, "bader_charge_e": 2.14}, "Hf": {"coordination": 6.7, "bond_A": 2.13, "bader_charge_e": 2.72}, "Zr": {"coordination": 6.7, "bond_A": 2.142, "bader_charge_e": 2.68}, "Ta": {"coordination": 6.6, "bond_A": 2.047, "bader_charge_e": 3.04}, "O": {"coordination": 3.4, "bond_A": 2.136, "bader_charge_e": -1.35}}}, "r²SCAN": {"a_b_c_A": [5.321, 5.15, 5.217], "angles_deg": [90.0, 90.0, 99.2]}, "PBEsol": {"a_b_c_A": [5.288, 5.128, 5.208], "angles_deg": [90.0, 90.0, 99.4]}, "LDA": {"a_b_c_A": [5.227, 5.082, 5.177], "angles_deg": [90.0, 90.0, 99.3]}, "gap_eV": {"r²SCAN+rVV10": 4.11, "r²SCAN": 4.08, "PBEsol": 3.57, "LDA": 3.58, "HSE06": 5.22}, "last_filled_and_first_empty_levels'_shifts_from_the_polar_phase_eV": {"HSE06": [-0.01, -0.1]}}, "antipolar orthorhombic (Pbca)": {"search": "PET-MAD relaxed 51 starts, of which 51 kept this phase, and r²SCAN+rVV10 refined 2.", "r²SCAN+rVV10": {"a_b_c_A": [5.249, 5.029, 5.081], "volume_per_cation_site_A3": 33.53, "by_element": {"La": {"coordination": 6.9, "bond_A": 2.37, "bader_charge_e": 2.15}, "Hf": {"coordination": 6.8, "bond_A": 2.137, "bader_charge_e": 2.73}, "Zr": {"coordination": 6.8, "bond_A": 2.149, "bader_charge_e": 2.69}, "Ta": {"coordination": 6.7, "bond_A": 2.05, "bader_charge_e": 3.04}, "O": {"coordination": 3.4, "bond_A": 2.139, "bader_charge_e": -1.35}}}, "r²SCAN": {"a_b_c_A": [5.259, 5.043, 5.097]}, "PBEsol": {"a_b_c_A": [5.242, 5.024, 5.074]}, "LDA": {"a_b_c_A": [5.202, 4.985, 5.031]}, "gap_eV": {"r²SCAN+rVV10": 4.14, "r²SCAN": 4.14, "PBEsol": 3.64, "LDA": 3.62, "HSE06": 5.27}, "last_filled_and_first_empty_levels'_shifts_from_the_polar_phase_eV": {"HSE06": [-0.04, -0.07]}}, "tetragonal (P4₂/nmc)": {"search": "PET-MAD relaxed 51 starts, of which 51 kept this phase, and r²SCAN+rVV10 refined 5.", "r²SCAN+rVV10": {"a_b_c_A": [5.211, 5.084, 5.08], "volume_per_cation_site_A3": 33.65, "by_element": {"La": {"coordination": 7.8, "bond_A": 2.395, "bader_charge_e": 2.15}, "Hf": {"coordination": 6.5, "bond_A": 2.136, "bader_charge_e": 2.74}, "Zr": {"coordination": 6.6, "bond_A": 2.151, "bader_charge_e": 2.7}, "Ta": {"coordination": 4.8, "bond_A": 1.956, "bader_charge_e": 3.01}, "O": {"coordination": 3.2, "bond_A": 2.142, "bader_charge_e": -1.35}}, "rms_shift_from_the_pure_phase_A": 0.12, "share_of_Hf_and_Zr_with_eight_bonds_of_those_that_vacancies_allow": 1}, "r²SCAN": {"a_b_c_A": [5.282, 5.099, 5.115]}, "PBEsol": {"a_b_c_A": [5.195, 5.077, 5.072]}, "LDA": {"a_b_c_A": [5.127, 5.037, 5.031]}, "gap_eV": {"r²SCAN+rVV10": 4.42, "r²SCAN": 4.55, "PBEsol": 3.93, "LDA": 3.85, "HSE06": 5.57}, "last_filled_and_first_empty_levels'_shifts_from_the_polar_phase_eV": {"HSE06": [-0.15, 0.12]}}, "non-polar orthorhombic (Pbcn)": {"search": "PET-MAD relaxed 51 starts, of which 50 kept this phase, and r²SCAN+rVV10 refined 2.", "r²SCAN+rVV10": {"a_b_c_A": [5.673, 4.979, 5.205], "volume_per_cation_site_A3": 36.76, "by_element": {"La": {"coordination": 6.3, "bond_A": 2.376, "bader_charge_e": 2.17}, "Hf": {"coordination": 5.8, "bond_A": 2.081, "bader_charge_e": 2.73}, "Zr": {"coordination": 5.8, "bond_A": 2.097, "bader_charge_e": 2.7}, "Ta": {"coordination": 5.7, "bond_A": 1.988, "bader_charge_e": 3.05}, "O": {"coordination": 2.8, "bond_A": 2.087, "bader_charge_e": -1.36}}}, "r²SCAN": {"a_b_c_A": [5.733, 4.967, 5.236]}, "PBEsol": {"a_b_c_A": [5.682, 4.969, 5.202]}, "gap_eV": {"r²SCAN+rVV10": 4.68, "r²SCAN": 4.66, "PBEsol": 4.17, "HSE06": 5.81}, "last_filled_and_first_empty_levels'_shifts_from_the_polar_phase_eV": {"HSE06": [-0.28, 0.23]}}}, "r²SCAN+rVV10_structure_of_the_polar_phase": {"cell_A": [[10.527, 0.0, 0.0], [0.0, 10.117, 0.0], [0.0, 0.0, 10.161]], "fractional_positions": {"La": "0.0066 0.0012 0.0022", "Hf": "0.0172 0.0092 0.5008; 0.9850 0.2412 0.7498; 0.0171 0.5094 0.4999; 0.9824 0.7414 0.2545; 0.2661 0.2427 0.5008; 0.2675 0.7421 0.5011; 0.4856 0.2436 0.2522; 0.4840 0.2403 0.7513; 0.5162 0.5077 0.9996; 0.5167 0.5064 0.5008; 0.4840 0.7421 0.2483; 0.7330 0.0099 0.7495; 0.7633 0.2451 0.0016; 0.7673 0.2412 0.5019; 0.7653 0.7369 0.9962", "Zr": "0.9853 0.2451 0.2538; 0.0140 0.5085 0.9992; 0.9836 0.7383 0.7455; 0.2370 0.0099 0.2541; 0.2357 0.0089 0.7466; 0.2640 0.2402 0.9968; 0.2351 0.5074 0.7507; 0.2696 0.7407 0.9973; 0.5158 0.0084 0.0009; 0.5160 0.0086 0.4990; 0.4868 0.7409 0.7486; 0.7348 0.0118 0.2491; 0.7332 0.5108 0.2507; 0.7340 0.5057 0.7474; 0.7644 0.7434 0.5008", "Ta": "0.2337 0.5110 0.2491", "O": "0.1393 0.1540 0.1346; 0.1173 0.1460 0.3793; 0.1327 0.1451 0.6227; 0.1268 0.1554 0.8677; 0.0707 0.4191 0.1898; 0.1868 0.4130 0.4227; 0.0671 0.4092 0.6765; 0.1848 0.4131 0.9342; 0.1406 0.6414 0.1294; 0.1181 0.6431 0.3737; 0.1361 0.6424 0.6224; 0.1166 0.6414 0.8743; 0.0765 0.9046 0.2050; 0.1887 0.9139 0.4423; 0.0644 0.9112 0.6825; 0.1965 0.9028 0.9202; 0.3852 0.1139 0.1269; 0.3678 0.1094 0.3772; 0.3846 0.1082 0.6245; 0.3689 0.1037 0.8751; 0.3150 0.3538 0.1882; 0.4338 0.3406 0.4318; 0.3155 0.3389 0.6799; 0.4320 0.3414 0.9294; 0.3818 0.6009 0.1282; 0.3603 0.6033 0.3705; 0.3850 0.6050 0.6220; 0.3698 0.6042 0.8744; 0.3224 0.8429 0.1767; 0.4342 0.8383 0.4273; 0.3196 0.8384 0.6776; 0.4415 0.8357 0.9317; 0.6312 0.1480 0.1258; 0.6169 0.1475 0.3755; 0.6346 0.1451 0.6255; 0.6127 0.1438 0.8756; 0.5658 0.4096 0.1786; 0.6837 0.4097 0.4314; 0.5646 0.4079 0.6788; 0.6798 0.4089 0.9295; 0.6315 0.6458 0.1256; 0.6118 0.6441 0.3761; 0.6337 0.6424 0.6249; 0.6182 0.6430 0.8755; 0.5690 0.9102 0.1825; 0.6842 0.9116 0.4298; 0.5665 0.9109 0.6791; 0.6882 0.9118 0.9305; 0.8726 0.1215 0.1358; 0.8681 0.1069 0.3795; 0.8851 0.1049 0.6255; 0.8542 0.1203 0.8676; 0.8206 0.3523 0.1765; 0.9336 0.3425 0.4323; 0.8180 0.3397 0.6783; 0.9374 0.3373 0.9334; 0.8843 0.6116 0.1243; 0.8662 0.6074 0.3749; 0.8840 0.6041 0.6217; 0.8647 0.5918 0.8736; 0.8246 0.8486 0.1711; 0.9344 0.8391 0.4321; 0.8144 0.8405 0.6784; 0.9275 0.8155 0.9195"}}, "notes_on_the_results": {"doubts": ["Of the Hf and Zr that could have eight bonds in the tetragonal cell, fewer keep them in r²SCAN (40%) than in r²SCAN+rVV10 (100%). So that cell has distorted there, and part of the difference between the functionals is one of structure.", "In LDA, the Pbcn phase relaxed to a structure nearer to the polar phase. It ended 0.08 Å rms from the pure polar phase, with 0 atoms over 0.7 Å from its sites, and 3% of the way to another variant of it."]}, "run_times": ["one phase's search with PET-MAD, and its r²SCAN+rVV10 relaxations in our DFT code, 20 runs (96 atoms): 140 to 724 s each on 8 vCPUs (AMD EPYC).", "tighter r²SCAN+rVV10 relaxations of the phases in our DFT code, 15 runs (96 atoms): 60 to 521 s each on 8 vCPUs (AMD EPYC, Intel Xeon).", "r²SCAN+rVV10 single points in our DFT code, with a search for lower electronic states and Bader charges (96 atoms): 1,008 s on 16 vCPUs (AMD EPYC).", "the phases, bands and saddle relaxed again in r²SCAN, in our DFT code, with steps from PET-MAD (96 atoms): 2,764 s on 8 vCPUs (AMD EPYC).", "tighter r²SCAN relaxations of the phases in our DFT code (96 atoms): 603 s on 8 vCPUs (AMD EPYC).", "r²SCAN single points in our DFT code, with a search for lower electronic states (96 atoms): 757 s on 16 vCPUs (Intel Xeon).", "the phases, bands and saddle relaxed again in PBEsol, in our DFT code, with steps from PET-MAD (96 atoms): 1,390 s on 8 vCPUs (AMD EPYC).", "tighter PBEsol relaxations of the phases in our DFT code (96 atoms): 208 s on 8 vCPUs (AMD EPYC).", "PBEsol single points in our DFT code, with a search for lower electronic states (96 atoms): 170 s on 16 vCPUs (AMD EPYC).", "the phases, bands and saddle relaxed again in LDA, in our DFT code, with steps from PET-MAD (96 atoms): 3,619 s on 8 vCPUs (AMD EPYC).", "tighter LDA relaxations of the phases in our DFT code (96 atoms): 349 s on 8 vCPUs (AMD EPYC).", "LDA single points in our DFT code, with a search for lower electronic states (96 atoms): 119 s on 16 vCPUs (AMD EPYC).", "HSE06 single points in our DFT code, with a search for lower electronic states (96 atoms): 96 s on one H200.", "r²SCAN+rVV10 single points in our DFT code, with a search for lower electronic states, 3 runs (96 atoms): 174 to 234 s each on 16 vCPUs (AMD EPYC, Intel Xeon).", "HSE06 single points in our DFT code, with a search for lower electronic states (96 atoms): 87 s on one H100."]}